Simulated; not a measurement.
{"reaction": "WBr6 → WBr5 + Br", "what": "Loss of Br from tungsten hexabromide as a radical, in the gas", "about": "Each species is calculated as one uncharged molecule in vacuum, in its lowest form found, whatever its form in a real solid, liquid or vapour. Molecules are chosen to fill series, and some have never been made.", "series": ["Loss of Br from MBr6 as a radical, in the gas", "Loss of X from WX6 as a radical, in the gas", "Loss of Br from WBrZ5 as a radical, in the gas", "Loss of Br from WBrₙ as a radical, in the gas"], "method": {"program": "The DFT code, in Gaussian basis sets, with all electrons and scalar relativity (X2C).", "structures": "Shapes, conformers and spins were searched with the learned potential OrbMol-v2. The lowest few of each spin were then relaxed in PBE0-D3(BJ), which also gave the harmonic vibrations. That used x2c-TZVPPall on C and H, and the energies' basis on other atoms.", "energies": "Single points on those structures, each with a search for lower electronic states, in x2c-TZVPPall (quadruple zeta from K on) with added diffuse functions, and with no counterpoise correction. Open shells are unrestricted, and so is a singlet where that lowers it. Each species has the spin that is lowest in ωB97M-V, which is the main method. ωB97M(2) is a double hybrid. Its second-order term can fail badly for a partly filled d shell, above all in the first row.", "CCSD(T)": "On restricted Hartree–Fock orbitals, in x2c-TZVPPall, plus MP2's change on going to x2c-QZVPPall with added diffuse functions. Hf to Hg instead have cc-pwCVTZ-PP and cc-pwCVQZ-PP, with core potentials. The valence is correlated, with any shells just under it, and the rest is frozen. It isn't extrapolated to a complete basis.", "thermal_terms": "An ideal gas at 1 bar, of rigid rotors with PBE0-D3(BJ)'s unscaled harmonic vibrations. The entropy of modes under about 100 cm⁻¹ is damped by Grimme's formula. Only one conformer counts, so entropies and free energies of floppy molecules are rough. All the methods share these terms, and the spin–orbit shift.", "charges_and_bond_orders": "Intrinsic charges and spin populations come from the DFT code's own form of intrinsic atomic orbitals, and bond orders are Wiberg–Mayer indices in similar orbitals.", "spin_orbit_coupling": "Its shift is that of self-consistent two-component PBE0, in a triple-zeta basis with spin–orbit core potentials on heavy atoms. A light degenerate radical has its first-order lowering instead, and a free F, Cl or Br atom has its hydride's shift plus that lowering (an atom's from the DFT code's built-in PBE atom)."}, "check_against_measurements": "On 30 measured transition metals' bond enthalpies (nearly all to F, Cl or methyl, and none of them to Zr or Hf), ωB97M-V is off by a mean of 18 kJ/mol (4.8%), and passes the marks that were set beforehand. Its changes between like molecules are 23% off, and 47 of the 49 clear ones have the right sign. The other methods' mean errors are PBE0-D3(BJ) 3.7%, r²SCAN-D4 6.2%, ωB97M(2) 5.3%, CCSD(T) 3.8% on 25. CCSD(T)'s leaves out 1 case with a free Cu atom or opposed spins, withheld by a rule made after this check showed that such values can be far off.", "check_of_the_search": "Of 139 random reactions that were searched again, with 2.5 times the effort and other random starts, 0 of 263 species and 2 of 32 saddles came out over 4 kJ/mol lower. The largest fall in a barrier was 41 kJ/mol (13%). The reaction enthalpies moved by a mean of 0.1 kJ/mol (0.04%). That leaves out 1 whose repeat hadn't ended.", "doubts": ["Some of these results are doubtful; see the notes after them."], "products_less_reactants": {"enthalpy_at_298_K_kJ_per_mol": {"ωB97M-V": 88.9, "PBE0-D3(BJ)": 137.0, "r²SCAN-D4": 161.9, "ωB97M(2)": 131.9, "CCSD(T)": 122.5}, "agreement": "The 5 values agree on its sign. They span 73 kJ/mol, or 82% of ωB97M-V's.", "its_parts_kJ_per_mol": {"ωB97M-V electronic energy": 115.2, "spin–orbit shift": -24.9, "PBE0-D3(BJ) zero-point energy": -2.2, "heating to 298 K": 0.9}, "PBE0-D3(BJ)_entropy_at_298_K_J_per_mol_K": 154, "ωB97M-V_Gibbs_energy_at_1_bar_kJ_per_mol": {"298 K": 43, "500 K": 11, "700 K": -20}, "D3(BJ)_dispersion's_part_of_PBE0's_value_kJ_per_mol": 15.7}, "the_broken_bond_in_PBE0-D3(BJ)": {"ligand": "Br", "distances_Å": {"W–Br": 2.446}, "bond_order": 0.96, "relaxed_force_constant_N_per_m": 169, "ligand's_intrinsic_charge_e": -0.18, "ligand's_Bader_charge_e": -0.37, "electronic_energy_to_part_the_unrelaxed_fragments_kJ_per_mol": 257, "their_relaxation_afterwards_kJ_per_mol": {"the rest": -93, "the ligand": 0}}, "ceilings_on_the_rate": {"method": "A rough ceiling, as no path was searched: the equilibrium constant, times the rate at which the two products would rejoin if every collision of hard spheres 5 Å across did so, and at most kT/h. A barrier to rejoining, a change of spin or the need to line up makes the real rate lower, perhaps by powers of ten. It's the forward rate alone, in the high-pressure limit, so a small molecule at a reactor's pressure can be far slower, and a surface far faster. The rates aren't checked against measurements, and an error of 10 kJ/mol changes one 8-fold at 300 °C. The methods share their entropies, whose error can be tenfold too, and isn't in the spread.", "200 °C": {"log10_of_the_rate_per_s": {"ωB97M-V": 7.9, "PBE0-D3(BJ)": 2.6, "r²SCAN-D4": -0.1, "ωB97M(2)": 3.2, "CCSD(T)": 4.2}, "spread_across_methods_in_powers_of_ten": 8.1, "in_ωB97M-V": {"set_by": "the products' parting", "ΔH_kJ_per_mol": 88, "log10_of_the_prefactor_of_exp(−ΔH/RT)_per_s": 17.7}}, "300 °C": {"log10_of_the_rate_per_s": {"ωB97M-V": 9.6, "PBE0-D3(BJ)": 5.2, "r²SCAN-D4": 3.0, "ωB97M(2)": 5.7, "CCSD(T)": 6.5}, "spread_across_methods_in_powers_of_ten": 6.6, "in_ωB97M-V": {"set_by": "the products' parting", "ΔH_kJ_per_mol": 88, "log10_of_the_prefactor_of_exp(−ΔH/RT)_per_s": 17.6}}, "400 °C": {"log10_of_the_rate_per_s": {"ωB97M-V": 10.8, "PBE0-D3(BJ)": 7.0, "r²SCAN-D4": 5.1, "ωB97M(2)": 7.4, "CCSD(T)": 8.2}, "spread_across_methods_in_powers_of_ten": 5.7, "in_ωB97M-V": {"set_by": "the products' parting", "ΔH_kJ_per_mol": 88, "log10_of_the_prefactor_of_exp(−ΔH/RT)_per_s": 17.6}}}, "species": [{"species": "WBr6", "name": "tungsten hexabromide", "formula": "Br6W", "spin": "singlet", "starts_relaxed": {"by the learned potential": 16, "by DFT, until clearly higher": 3}, "in_PBE0-D3(BJ)": {"bonds_to_the_centre": [{"ligand": "Br", "count": 6, "distances_Å": {"W–Br": 2.445}, "bond_order": 0.96, "relaxed_force_constant_N_per_m": 169, "ligand's_intrinsic_charge_e": -0.18}], "angles_degrees": {"Br–W–Br": [90, 180]}, "centre's_charge_e": {"intrinsic": 1.11, "Bader": 2.21}, "dipole_moment_D": 0.0, "highest_filled_level_eV": -8.17, "orbital_gap_eV": 3.1, "zero_point_energy_kJ_per_mol": 13.4, "entropy_at_298_K_J_per_mol_K": 474, "strongest_harmonic_infrared_bands_[cm⁻¹,km/mol]": [[114, 36], [249, 329]], "atoms_Å": "W 0.000 0.000 0.000; Br -1.670 -1.709 -0.521; Br 1.632 -1.170 -1.395; Br 1.670 1.708 0.521; Br -1.632 1.170 1.396; Br 0.726 -1.301 1.939; Br -0.726 1.301 -1.940"}}, {"species": "WBr5", "name": "tungsten pentabromide", "formula": "Br5W", "spin": "doublet", "⟨S²⟩_in_ωB97M-V": 0.757, "starts_relaxed": {"by the learned potential": 16, "by DFT, until clearly higher": 6}, "in_PBE0-D3(BJ)": {"bonds_to_the_centre": [{"ligand": "Br", "count": 1, "distances_Å": {"W–Br": 2.366}, "bond_order": 1.11, "relaxed_force_constant_N_per_m": 199, "ligand's_intrinsic_charge_e": -0.13}, {"ligand": "Br", "count": 2, "distances_Å": {"W–Br": 2.452}, "bond_order": 0.91, "relaxed_force_constant_N_per_m": 181, "ligand's_intrinsic_charge_e": -0.28}, {"ligand": "Br", "count": 2, "distances_Å": {"W–Br": 2.388}, "bond_order": 1.06, "relaxed_force_constant_N_per_m": 209, "ligand's_intrinsic_charge_e": -0.17}], "angles_degrees": {"Br–W–Br": [89, 92, 118, 121, 175]}, "centre's_charge_e": {"intrinsic": 1.03, "Bader": 1.96}, "centre's_intrinsic_spin_population": 0.89, "dipole_moment_D": 0.82, "highest_filled_level_eV": -6.82, "orbital_gap_eV": 2.2, "zero_point_energy_kJ_per_mol": 11.2, "entropy_at_298_K_J_per_mol_K": 453, "strongest_harmonic_infrared_bands_[cm⁻¹,km/mol]": [[116, 2], [254, 92], [276, 72], [290, 49]], "atoms_Å": "W 0.000 0.000 0.000; Br -1.453 -1.838 0.332; Br -1.418 1.487 1.338; Br 1.536 -1.338 -1.366; Br -0.294 1.471 -1.858; Br 1.795 0.425 1.517"}}, {"species": "Br", "name": "bromine atom", "formula": "Br", "smiles": "[Br]", "spin": "doublet", "⟨S²⟩_in_ωB97M-V": 0.752}], "notes_on_the_results": {"doubts": ["ωB97M-V's reaction energy is 34 kJ/mol below CCSD(T)'s 149 (both electronic), so the main value is unsure.", "WBr5 has a degenerate ground state, whose spin–orbit lowering (about 14 kJ/mol to first order) is treated only roughly, and may be missed in part or wholly. Every method shares that error."]}, "run_times": ["search over shapes, conformers and spins, with the learned potential OrbMol-v2, 2 runs (6 to 7 atoms): 14 to 17 s each on 4 vCPUs (AMD EPYC).", "PBE0-D3(BJ) relaxations and vibrations, in the DFT code, 2 runs (6 to 7 atoms): 1,595 to 3,363 s each on 8 vCPUs (AMD EPYC).", "single points in four functionals, with PBE0's charges and bond orders, in the DFT code, 2 runs (6 to 7 atoms): 310 to 395 s each on 8 vCPUs (AMD EPYC).", "PBE0-D3(BJ) relaxations and vibrations, in the DFT code (1 atoms): 7 s on 4 vCPUs (Intel Xeon).", "single points in four functionals, with PBE0's charges and bond orders, in the DFT code (1 atoms): 12 s on 4 vCPUs (Intel Xeon).", "PBE0 single points without and with spin–orbit coupling, in the DFT code, 2 runs (6 to 7 atoms): 35 to 130 s each on 8 vCPUs (AMD EPYC).", "CCSD(T) in a triple-zeta basis, and MP2 in a quadruple-zeta one, in the DFT code, 2 runs (6 to 7 atoms): 25 to 120 s each on one H200.", "PBE0 single points without and with spin–orbit coupling, in the DFT code (2 atoms): 3 s on 4 vCPUs (AMD EPYC).", "CCSD(T) in a triple-zeta basis, and MP2 in a quadruple-zeta one, in the DFT code (1 atoms): 4 s on 4 vCPUs (AMD EPYC).", "PBE0-D3(BJ) single points of the two unrelaxed fragments, in the DFT code (6 atoms): 68 s on 8 vCPUs (AMD EPYC)."]}